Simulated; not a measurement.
{"formula": "CHKN4O", "space_group": "P2_1/c", "property": "infrared spectrum", "method": {"name": "r²SCAN+rVV10, from the harmonic vibrations at Γ and the Born charges, with the response to a field in r²SCAN", "program": "dft", "known_error": "In our tests of r²SCAN on 200 measured infrared and Raman lines of 41 crystals, half of the frequencies were within 1.6% and nine in ten within 7%, soft ones worst, but no intensity was compared with a measurement."}, "notes": ["By symmetry, the optical modes are 24Ag + 24Bg, seen in Raman spectra alone; and 23Au + 22Bu, seen in infrared spectra alone.", "Only a few kinds of bond are examined in naming a mode's motion, so it may also stretch others.", "The lines are at their harmonic, transverse frequencies. Stability away from Γ wasn't calculated. Intensities are areas, averaged over directions and for a mole of the formula as it's written. A relative one has the largest as 100, and is null where symmetry forbids the line. Brackets give the direction of the field that is absorbed. Only the main shares of the kinetic energy are given.", "Harmonic stretches of bonds to H lie several per cent above the real ones.", "The remaining notes are on the crystal's structure and ground state.", "The gap in r²SCAN+rVV10 is typically 20 to 30% too narrow, by our tests."], "caution": "The crystal's structure or ground state is in some doubt; see the notes after the results.", "structure": {"cell": {"a": 3.966, "b": 12.834, "c": 7.928, "beta": 103.53}, "sites": [["K", "4e", 0.1295, 0.0074, 0.2686], ["C", "4e", 0.357, 0.7024, 0.0649], ["O", "4e", 0.2885, 0.6067, 0.0612], ["N", "4e", 0.1822, 0.7234, 0.4557], ["N", "4e", 0.327, 0.6297, 0.4988], ["N", "4e", 0.3855, 0.2455, 0.8237], ["N", "4e", 0.4151, 0.1444, 0.8687], ["H", "4e", 0.0358, 0.2323, 0.1475]], "relaxed_in": "r²SCAN+rVV10", "starting_structure": "a measured one from the Crystallography Open Database"}, "values": {"infrared_active_lines": 45, "strongest_line_cm-1": 2809, "its_intensity_km_per_mol": 3629, "total_intensity_km_per_mol": 5594, "highest_polar_longitudinal_frequency_cm-1": 2928, "lines": [{"frequency_cm-1": 35, "symmetry": "Au (∥ b)", "relative_intensity": 0, "raman_active": false, "kinetic_energy": "K 53%, O 24%, N 20%"}, {"frequency_cm-1": 53, "symmetry": "Ag", "relative_intensity": null, "raman_active": true, "kinetic_energy": "N 71%, K 20%"}, {"frequency_cm-1": 69, "symmetry": "Bg", "relative_intensity": null, "raman_active": true, "kinetic_energy": "K 52%, N 33%"}, {"frequency_cm-1": 71, "symmetry": "Ag", "relative_intensity": null, "raman_active": true, "kinetic_energy": "N 54%, K 21%", "motion": "shifts CHON₄ groups"}, {"frequency_cm-1": 79, "symmetry": "Bu (⊥ b)", "relative_intensity": 0, "raman_active": false, "kinetic_energy": "N 49%, K 34%"}, {"frequency_cm-1": 80, "symmetry": "Ag", "relative_intensity": null, "raman_active": true, "kinetic_energy": "N 60%, K 20%", "motion": "shifts CHON₄ groups"}, {"frequency_cm-1": 81, "symmetry": "Au (∥ b)", "relative_intensity": 0, "raman_active": false, "kinetic_energy": "K 62%, N 18%, O 17%"}, {"frequency_cm-1": 91, "symmetry": "Ag", "relative_intensity": null, "raman_active": true, "kinetic_energy": "N 45%, K 35%"}, {"frequency_cm-1": 93, "symmetry": "Bg", "relative_intensity": null, "raman_active": true, "kinetic_energy": "K 62%, N 19%"}, {"frequency_cm-1": 95, "symmetry": "Bu (⊥ b)", "relative_intensity": 0, "raman_active": false, "kinetic_energy": "N 70%, O 16%"}, {"frequency_cm-1": 99, "symmetry": "Bg", "relative_intensity": null, "raman_active": true, "kinetic_energy": "N 54%, O 27%, K 16%", "motion": "turns CHON₄ groups"}, {"frequency_cm-1": 104, "symmetry": "Ag", "relative_intensity": null, "raman_active": true, "kinetic_energy": "K 49%, O 24%, N 18%"}, {"frequency_cm-1": 107, "symmetry": "Au (∥ b)", "relative_intensity": 0, "raman_active": false, "kinetic_energy": "N 80%", "motion": "shifts CHON₄ groups"}, {"frequency_cm-1": 113, "symmetry": "Bg", "relative_intensity": null, "raman_active": true, "kinetic_energy": "N 65%, O 16%", "motion": "shifts CHON₄ groups"}, {"frequency_cm-1": 125, "symmetry": "Bu (⊥ b)", "relative_intensity": 0, "raman_active": false, "kinetic_energy": "N 51%, K 32%"}, {"frequency_cm-1": 126, "symmetry": "Au (∥ b)", "relative_intensity": 0, "raman_active": false, "kinetic_energy": "N 83%", "motion": "turns CHON₄ groups"}, {"frequency_cm-1": 131, "symmetry": "Bg", "relative_intensity": null, "raman_active": true, "kinetic_energy": "N 83%", "motion": "turns CHON₄ groups"}, {"frequency_cm-1": 148, "symmetry": "Ag", "relative_intensity": null, "raman_active": true, "kinetic_energy": "K 51%, O 23%, N 21%"}, {"frequency_cm-1": 152, "symmetry": "Bu (⊥ b)", "relative_intensity": 0, "raman_active": false, "kinetic_energy": "K 59%, O 22%"}, {"frequency_cm-1": 153, "symmetry": "Bg", "relative_intensity": null, "raman_active": true, "kinetic_energy": "K 45%, N 34%"}, {"frequency_cm-1": 156, "symmetry": "Bg", "relative_intensity": null, "raman_active": true, "kinetic_energy": "K 50%, N 31%, O 17%"}, {"frequency_cm-1": 157, "symmetry": "Au (∥ b)", "relative_intensity": 2, "raman_active": false, "kinetic_energy": "K 60%, N 28%"}, {"frequency_cm-1": 164, "symmetry": "Au (∥ b)", "relative_intensity": 0, "raman_active": false, "kinetic_energy": "O 36%, K 34%, N 20%"}, {"frequency_cm-1": 165, "symmetry": "Ag", "relative_intensity": null, "raman_active": true, "kinetic_energy": "K 39%, O 35%, N 19%", "motion": "turns CHON₄ groups"}, {"frequency_cm-1": 173, "symmetry": "Bg", "relative_intensity": null, "raman_active": true, "kinetic_energy": "K 37%, N 31%, O 25%"}, {"frequency_cm-1": 174, "symmetry": "Ag", "relative_intensity": null, "raman_active": true, "kinetic_energy": "K 65%, N 18%"}, {"frequency_cm-1": 176, "symmetry": "Bu (⊥ b)", "relative_intensity": 0, "raman_active": false, "kinetic_energy": "K 62%, O 21%"}, {"frequency_cm-1": 177, "symmetry": "Bu (⊥ b)", "relative_intensity": 1, "raman_active": false, "kinetic_energy": "K 42%, O 27%, N 21%"}, {"frequency_cm-1": 182, "symmetry": "Au (∥ b)", "relative_intensity": 0, "raman_active": false, "kinetic_energy": "N 52%, K 32%"}, {"frequency_cm-1": 201, "symmetry": "Au (∥ b)", "relative_intensity": 0, "raman_active": false, "kinetic_energy": "N 48%, O 30%, C 15%", "motion": "shifts CHON₄ groups"}, {"frequency_cm-1": 213, "symmetry": "Bg", "relative_intensity": null, "raman_active": true, "kinetic_energy": "N 44%, O 23%, K 20%", "motion": "shifts CHON₄ groups"}, {"frequency_cm-1": 219, "symmetry": "Bu (⊥ b)", "relative_intensity": 0, "raman_active": false, "kinetic_energy": "N 97%", "motion": "turns CHON₄ groups"}, {"frequency_cm-1": 219, "symmetry": "Ag", "relative_intensity": null, "raman_active": true, "kinetic_energy": "N 98%", "motion": "turns CHON₄ groups"}, {"frequency_cm-1": 340, "symmetry": "Bu (⊥ b)", "relative_intensity": 0, "raman_active": false, "kinetic_energy": "N 62%, O 30%", "motion": "bends CHON₄ groups"}, {"frequency_cm-1": 340, "symmetry": "Ag", "relative_intensity": null, "raman_active": true, "kinetic_energy": "N 63%, O 30%", "motion": "bends CHON₄ groups"}, {"frequency_cm-1": 358, "symmetry": "Bg", "relative_intensity": null, "raman_active": true, "kinetic_energy": "N 65%, O 27%", "motion": "bends CHON₄ groups"}, {"frequency_cm-1": 359, "symmetry": "Au (∥ b)", "relative_intensity": 0, "raman_active": false, "kinetic_energy": "N 65%, O 27%", "motion": "bends CHON₄ groups"}, {"frequency_cm-1": 505, "symmetry": "Ag", "relative_intensity": null, "raman_active": true, "kinetic_energy": "O 45%, N 41%", "motion": "bends CHON₄ groups"}, {"frequency_cm-1": 507, "symmetry": "Bu (⊥ b)", "relative_intensity": 0, "raman_active": false, "kinetic_energy": "O 46%, N 40%", "motion": "bends CHON₄ groups"}, {"frequency_cm-1": 530, "symmetry": "Bg", "relative_intensity": null, "raman_active": true, "kinetic_energy": "N 45%, O 39%", "motion": "bends CHON₄ groups"}, {"frequency_cm-1": 532, "symmetry": "Au (∥ b)", "relative_intensity": 0, "raman_active": false, "kinetic_energy": "N 44%, O 39%", "motion": "bends CHON₄ groups"}, {"frequency_cm-1": 712, "symmetry": "Bu (⊥ b)", "relative_intensity": 0, "raman_active": false, "kinetic_energy": "N 91%", "motion": "bends CHON₄ groups"}, {"frequency_cm-1": 712, "symmetry": "Ag", "relative_intensity": null, "raman_active": true, "kinetic_energy": "N 91%", "motion": "bends CHON₄ groups"}, {"frequency_cm-1": 714, "symmetry": "Au (∥ b)", "relative_intensity": 0, "raman_active": false, "kinetic_energy": "N 92%", "motion": "bends CHON₄ groups"}, {"frequency_cm-1": 714, "symmetry": "Bg", "relative_intensity": null, "raman_active": true, "kinetic_energy": "N 92%", "motion": "bends CHON₄ groups"}, {"frequency_cm-1": 769, "symmetry": "Ag", "relative_intensity": null, "raman_active": true, "kinetic_energy": "C 63%, N 33%", "motion": "bends CHON₄ groups"}, {"frequency_cm-1": 769, "symmetry": "Bu (⊥ b)", "relative_intensity": 0, "raman_active": false, "kinetic_energy": "C 63%, N 32%", "motion": "bends CHON₄ groups"}, {"frequency_cm-1": 770, "symmetry": "Au (∥ b)", "relative_intensity": 0, "raman_active": false, "kinetic_energy": "C 64%, N 31%", "motion": "bends CHON₄ groups"}, {"frequency_cm-1": 770, "symmetry": "Bg", "relative_intensity": null, "raman_active": true, "kinetic_energy": "C 65%, N 31%", "motion": "bends CHON₄ groups"}, {"frequency_cm-1": 783, "symmetry": "Au (∥ b)", "relative_intensity": 0, "raman_active": false, "kinetic_energy": "O 50%, N 36%", "motion": "bends CHON₄ groups"}, {"frequency_cm-1": 785, "symmetry": "Bg", "relative_intensity": null, "raman_active": true, "kinetic_energy": "O 50%, N 35%", "motion": "bends CHON₄ groups"}, {"frequency_cm-1": 792, "symmetry": "Bu (⊥ b)", "relative_intensity": 0, "raman_active": false, "kinetic_energy": "O 51%, N 37%", "motion": "bends CHON₄ groups"}, {"frequency_cm-1": 792, "symmetry": "Ag", "relative_intensity": null, "raman_active": true, "kinetic_energy": "O 51%, N 36%", "motion": "bends CHON₄ groups"}, {"frequency_cm-1": 948, "symmetry": "Bu (⊥ b)", "relative_intensity": 4, "raman_active": false, "kinetic_energy": "H 95%", "motion": "bends CHON₄ groups"}, {"frequency_cm-1": 948, "symmetry": "Ag", "relative_intensity": null, "raman_active": true, "kinetic_energy": "H 95%", "motion": "bends CHON₄ groups"}, {"frequency_cm-1": 952, "symmetry": "Au (∥ b)", "relative_intensity": 0, "raman_active": false, "kinetic_energy": "H 93%", "motion": "bends CHON₄ groups"}, {"frequency_cm-1": 952, "symmetry": "Bg", "relative_intensity": null, "raman_active": true, "kinetic_energy": "H 93%", "motion": "bends CHON₄ groups"}, {"frequency_cm-1": 1003, "symmetry": "Bu (⊥ b)", "relative_intensity": 0, "raman_active": false, "kinetic_energy": "N 85%", "motion": "bends CHON₄ groups"}, {"frequency_cm-1": 1003, "symmetry": "Ag", "relative_intensity": null, "raman_active": true, "kinetic_energy": "N 85%", "motion": "bends CHON₄ groups"}, {"frequency_cm-1": 1012, "symmetry": "Au (∥ b)", "relative_intensity": 0, "raman_active": false, "kinetic_energy": "N 84%"}, {"frequency_cm-1": 1013, "symmetry": "Bg", "relative_intensity": null, "raman_active": true, "kinetic_energy": "N 84%"}, {"frequency_cm-1": 1052, "symmetry": "Au (∥ b)", "relative_intensity": 0, "raman_active": false, "kinetic_energy": "N 87%", "motion": "stretches C–N symmetrically"}, {"frequency_cm-1": 1052, "symmetry": "Bg", "relative_intensity": null, "raman_active": true, "kinetic_energy": "N 88%", "motion": "stretches C–N symmetrically"}, {"frequency_cm-1": 1070, "symmetry": "Ag", "relative_intensity": null, "raman_active": true, "kinetic_energy": "N 86%"}, {"frequency_cm-1": 1071, "symmetry": "Bu (⊥ b)", "relative_intensity": 7, "raman_active": false, "kinetic_energy": "N 86%"}, {"frequency_cm-1": 1111, "symmetry": "Bu (⊥ b)", "relative_intensity": 0, "raman_active": false, "kinetic_energy": "N 94%"}, {"frequency_cm-1": 1111, "symmetry": "Ag", "relative_intensity": null, "raman_active": true, "kinetic_energy": "N 94%"}, {"frequency_cm-1": 1120, "symmetry": "Au (∥ b)", "relative_intensity": 0, "raman_active": false, "kinetic_energy": "N 91%"}, {"frequency_cm-1": 1121, "symmetry": "Bg", "relative_intensity": null, "raman_active": true, "kinetic_energy": "N 91%"}, {"frequency_cm-1": 1191, "symmetry": "Au (∥ b)", "relative_intensity": 0, "raman_active": false, "kinetic_energy": "N 91%", "motion": "stretches N–N"}, {"frequency_cm-1": 1193, "symmetry": "Bg", "relative_intensity": null, "raman_active": true, "kinetic_energy": "N 91%", "motion": "stretches N–N"}, {"frequency_cm-1": 1206, "symmetry": "Bu (⊥ b)", "relative_intensity": 0, "raman_active": false, "kinetic_energy": "N 93%", "motion": "stretches N–N"}, {"frequency_cm-1": 1207, "symmetry": "Ag", "relative_intensity": null, "raman_active": true, "kinetic_energy": "N 93%", "motion": "stretches N–N"}, {"frequency_cm-1": 1273, "symmetry": "Au (∥ b)", "relative_intensity": 0, "raman_active": false, "kinetic_energy": "N 97%", "motion": "stretches N–N"}, {"frequency_cm-1": 1276, "symmetry": "Bg", "relative_intensity": null, "raman_active": true, "kinetic_energy": "N 96%", "motion": "stretches N–N"}, {"frequency_cm-1": 1284, "symmetry": "Bu (⊥ b)", "relative_intensity": 0, "raman_active": false, "kinetic_energy": "N 93%", "motion": "stretches N–N"}, {"frequency_cm-1": 1284, "symmetry": "Ag", "relative_intensity": null, "raman_active": true, "kinetic_energy": "N 93%", "motion": "stretches N–N"}, {"frequency_cm-1": 1314, "symmetry": "Ag", "relative_intensity": null, "raman_active": true, "kinetic_energy": "C 51%, N 46%", "motion": "stretches C–N antisymmetrically"}, {"frequency_cm-1": 1314, "symmetry": "Bu (⊥ b)", "relative_intensity": 2, "raman_active": false, "kinetic_energy": "C 51%, N 46%", "motion": "stretches C–N antisymmetrically"}, {"frequency_cm-1": 1330, "symmetry": "Au (∥ b)", "relative_intensity": 0, "raman_active": false, "kinetic_energy": "C 53%, N 44%", "motion": "stretches C–N antisymmetrically"}, {"frequency_cm-1": 1331, "symmetry": "Bg", "relative_intensity": null, "raman_active": true, "kinetic_energy": "C 53%, N 44%", "motion": "stretches C–N antisymmetrically"}, {"frequency_cm-1": 1514, "symmetry": "Au (∥ b)", "relative_intensity": 6, "raman_active": false, "kinetic_energy": "H 52%, C 21%, N 15%"}, {"frequency_cm-1": 1525, "symmetry": "Bg", "relative_intensity": null, "raman_active": true, "kinetic_energy": "H 60%, N 18%", "motion": "bends CHON₄ groups"}, {"frequency_cm-1": 1531, "symmetry": "Ag", "relative_intensity": null, "raman_active": true, "kinetic_energy": "H 68%, N 16%", "motion": "bends CHON₄ groups"}, {"frequency_cm-1": 1531, "symmetry": "Bu (⊥ b)", "relative_intensity": 0, "raman_active": false, "kinetic_energy": "H 67%, N 16%", "motion": "bends CHON₄ groups"}, {"frequency_cm-1": 1676, "symmetry": "Au (∥ b)", "relative_intensity": 21, "raman_active": false, "kinetic_energy": "C 53%, H 23%", "motion": "stretches C–O"}, {"frequency_cm-1": 1676, "symmetry": "Bu (⊥ b)", "relative_intensity": 2, "raman_active": false, "kinetic_energy": "C 64%, O 17%", "motion": "stretches C–O"}, {"frequency_cm-1": 1683, "symmetry": "Ag", "relative_intensity": null, "raman_active": true, "kinetic_energy": "C 64%, O 18%", "motion": "stretches C–O"}, {"frequency_cm-1": 1725, "symmetry": "Bg", "relative_intensity": null, "raman_active": true, "kinetic_energy": "C 59%, O 16%, H 15%", "motion": "stretches C–O"}, {"frequency_cm-1": 2809, "symmetry": "Ag", "relative_intensity": null, "raman_active": true, "kinetic_energy": "H 89%", "motion": "stretches N–H"}, {"frequency_cm-1": 2809, "symmetry": "Bu (⊥ b)", "relative_intensity": 100, "raman_active": false, "kinetic_energy": "H 89%", "motion": "stretches N–H"}, {"frequency_cm-1": 2897, "symmetry": "Au (∥ b)", "relative_intensity": 0, "raman_active": false, "kinetic_energy": "H 89%", "motion": "stretches N–H"}, {"frequency_cm-1": 2901, "symmetry": "Bg", "relative_intensity": null, "raman_active": true, "kinetic_energy": "H 89%", "motion": "stretches N–H"}]}, "ground_state": {"method": "r²SCAN+rVV10", "program": "dft", "energy_above_hull_meV_per_atom": 212, "magnetic_order": "none"}, "notes_on_the_results": {"notes": ["The Born charges, as means over directions and each element's atoms, are 1.26 for K, 1.26 for C, −1.34 for O, −0.50 for N and 0.81 for H. A line's dipole needn't follow from the mean Born charges, since their principal values run from 0.33 to 2.71 for C, from −2.44 to −0.74 for O, from −1.50 to 0.72 for N and from 0.12 to 1.93 for H.", "The remaining notes are on the crystal's structure and ground state.", "Its volume ends 7% smaller than in the measured structure from which it began."]}, "run_times": {"this_property": ["r²SCAN+rVV10 finite-difference Γ-point phonons with their ground state (32 atoms, 24 k-points): 5.8 min on 16 vCPUs (Intel Xeon).", "r²SCAN DFPT permittivity and Born charges with their ground state (32 atoms, 24 k-points, further k-points of its own for the field's response): 19 s on 16 vCPUs (AMD EPYC).", "Together these used 97 vCPU-minutes."]}}